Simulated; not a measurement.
{"material": "amorphous Zr₆₂Nb₃₁Zn₇ oxide", "family": "optical oxide films and glasses", "design": {"base": "Zr", "second": "Zn", "second_percent": 7, "third": "Nb", "third_percent": 31, "fourth": null, "fourth_percent": 0}, "nominal_atomic_percent": {"Nb": 10.05, "O": 67.59, "Zn": 2.27, "Zr": 20.1}, "method": "One cell of this glass, which learned potentials quenched from the melt and DFT then relaxed. One cell's values scatter about the glass's. Springs kept the hot anions from pairing. So fast a quench leaves more disorder than a real glass has, and the composition may really crystallise or unmix. VASP then calculated the cells in r²SCAN+rVV10 at one k-point, without spin. A cell counts as relaxed if no force is over 0.15 eV/Å. A learned potential proposes how the ions follow a strain or a field, and directions in which it slides are pinned. That can leave one cell's modulus a fifth too high. The moduli are Voigt's averages, an upper bound. Neighbours are counted within 1.32 times the cation's usual distance to its three nearest anions, and their means are over the cations. The mean bond length averages each kind of bond's median. The formation energy is from the elements' crystals and molecules, whose runs had their own cutoff and k-meshes, with no correction. The electrons' responses are plain r²SCAN's. The spectrum is of independent electrons on a finer mesh, with the empty bands raised by HSE06's shift. Tauc's line is fitted where α is 30,000 to 200,000 per cm, and no gap is given where it ends well below the cells' lowest transitions. The index is at 633 nm, from ε∞ in a finite field, with that spectrum's dispersion.", "check_against_measurements": {"summary": "Against measurements on dense films and bulk glasses of oxides and oxynitrides, this method's mean error, and its root-mean-square error in a change, were: density 1% low and 5% (45 cases); Young's modulus 18% low and 21% (29 cases); index 1% high and 3% (34 cases); dielectric constant κ 3% low and 37% (76 cases); Tauc gap 13% low and 23% (31 cases, and 1 with no value). Over amorphous materials of all sorts, they were 1% high and 2% for 50 bond lengths, and 1% high and 13% for 53 coordination numbers. No formation energy or thermal conductivity was compared.", "properties": {"density": {"bar": "met", "least_change_taken_as_resolved": "12%"}, "Young's modulus": {"bar": "missed, with an error in a change of 21% (23% among films), against a bar of 11% and 64% for predicting no change", "least_change_taken_as_resolved": "26%"}, "refractive index": {"bar": "missed, with an error in a change of 4.1% among films, against a bar of 3.5% and 19% for predicting no change", "least_change_taken_as_resolved": "7%"}, "dielectric constant κ": {"bar": "missed, with an error in a change of 37% (45% among films), against a bar of 15% and 90% for predicting no change", "least_change_taken_as_resolved": "57%"}, "Tauc gap": {"bar": "missed, with an error in a change of 23%, against a bar of 9% and 39% for predicting no change", "least_change_taken_as_resolved": "26%"}, "mean bond length": {"bar": "missed, with an error in a change of 2.7% among films, against a bar of 2% and 22% for predicting no change", "least_change_taken_as_resolved": "4%"}, "mean coordination number": {"bar": "missed, with an error in a change of 13% (15% among films), against a bar of 10% and 69% for predicting no change", "least_change_taken_as_resolved": "17%"}}}, "known_limit": "In the comparison with measurements, five of nine films with much La or Zr had a calculated κ of 1.6 to 1.8 times the measured one, though two of LaLuO₃ had a third too little. So a rise in κ that comes from adding either may not be real.", "atoms_in_the_cell": {"Nb": 10, "O": 67, "Zn": 2, "Zr": 20}, "density_g_per_cm3": 5.101, "youngs_modulus_gpa": 107.736, "mean_coordination": 6.125, "mean_bond_length_angstrom": 2.077, "formation_energy_ev_per_atom": -3.269, "bulk_modulus_gpa": 102.474, "shear_modulus_gpa": 40.662, "failures": [], "structure_from_the_learned_potential": {"cubic_cell_side_angstrom": 10.909, "positions_angstrom": {"Nb": [[5.958, 5.253, 10.457], [0.73, 10.624, 9.334], [7.173, 0.019, 0.072], [1.415, 8.966, 4.916], [1.084, 3.514, 10.613], [2.074, 4.172, 4.743], [4.724, 8.13, 9.754], [5.199, 4.443, 5.91], [5.221, 3.362, 2.975], [7.296, 8.598, 4.645]], "O": [[9.398, 6.525, 8.147], [9.951, 10.651, 8.149], [9.294, 1.339, 4.488], [8.809, 9.619, 4.124], [10.188, 3.807, 0.296], [1.95, 2.698, 6.362], [2.083, 2.387, 0.74], [0.118, 1.603, 9.652], [7.429, 2.364, 7.606], [7.178, 5.622, 9.031], [7.941, 6.765, 5.298], [7.588, 1.022, 1.719], [1.973, 10.634, 0.016], [7.182, 4.12, 5.486], [2.697, 7.985, 5.804], [4.844, 3.044, 7.115], [7.532, 0.146, 6.147], [0.724, 7.918, 3.609], [8.269, 8.824, 6.657], [6.665, 8.217, 8.668], [5.588, 6.019, 6.83], [6.028, 1.786, 4.262], [0.54, 10.827, 5.116], [7.874, 2.248, 10.336], [3.195, 8.292, 10.76], [4.179, 8.7, 8.071], [2.03, 5.091, 0.24], [3.701, 0.503, 5.49], [3.977, 3.348, 4.513], [10.361, 6.399, 10.84], [5.454, 5.152, 3.967], [0.454, 10.489, 2.332], [2.331, 5.338, 3.268], [7.157, 3.605, 2.729], [1.748, 6.739, 8.283], [2.631, 9.976, 3.691], [3.598, 1.682, 9.283], [5.426, 6.895, 0.607], [5.902, 9.747, 3.632], [4.249, 1.857, 2.285], [0.019, 8.745, 6.281], [9.989, 1.725, 2.006], [4.718, 4.492, 1.49], [9.291, 5.475, 2.844], [5.112, 0.478, 7.681], [0.448, 8.791, 9.5], [9.626, 3.744, 8.59], [9.919, 1.908, 6.813], [1.434, 3.826, 8.82], [3.765, 7.822, 2.482], [7.296, 0.169, 8.993], [4.53, 6.277, 9.229], [3.298, 5.191, 6.056], [5.275, 3.711, 9.887], [1.459, 2.772, 3.66], [4.077, 10.314, 1.677], [9.671, 8.463, 1.676], [9.136, 10.772, 10.856], [5.89, 8.594, 5.916], [5.662, 9.507, 10.712], [0.488, 4.717, 5.635], [7.403, 9.519, 1.418], [5.591, 1.172, 10.805], [1.519, 7.339, 1.299], [7.636, 4.804, 0.42], [6.867, 7.412, 3.123], [1.876, 10.862, 7.935]], "Zn": [[1.327, 7.058, 10.195], [0.015, 7.682, 7.867]], "Zr": [[9.078, 1.565, 8.764], [3.233, 1.339, 7.205], [2.214, 9.271, 1.762], [10.517, 6.84, 1.968], [7.543, 5.502, 3.774], [3.563, 1.079, 0.296], [5.848, 1.993, 8.862], [7.568, 6.952, 7.38], [3.255, 6.066, 1.663], [4.503, 0.309, 3.744], [8.486, 2.843, 1.27], [0.24, 3.477, 7.214], [5.575, 8.66, 1.846], [9.643, 10.452, 6.1], [3.426, 6.85, 7.289], [6.367, 9.851, 7.443], [9.282, 10.4, 1.96], [7.675, 2.044, 5.52], [9.119, 5.233, 9.825], [0.244, 1.244, 3.574]]}}, "structure_relaxed_by_dft": {"cubic_cell_side_angstrom": 10.88, "positions_angstrom": {"Nb": [[5.923, 5.236, 10.448], [0.711, 10.583, 9.33], [7.168, 0.021, 0.086], [1.438, 8.971, 4.903], [1.078, 3.487, 10.552], [2.082, 4.179, 4.702], [4.718, 8.126, 9.734], [5.191, 4.385, 5.894], [5.217, 3.361, 2.962], [7.266, 8.574, 4.667]], "O": [[9.365, 6.488, 8.093], [9.924, 10.643, 8.122], [9.26, 1.244, 4.4], [8.801, 9.551, 4.138], [10.173, 3.819, 0.282], [1.916, 2.67, 6.318], [2.059, 2.362, 0.735], [0.116, 1.612, 9.623], [7.397, 2.348, 7.563], [7.153, 5.613, 9.013], [7.934, 6.738, 5.289], [7.572, 1.04, 1.738], [1.957, 10.594, 0.035], [7.156, 4.102, 5.472], [2.732, 8.011, 5.788], [4.798, 3.006, 7.1], [7.455, 0.12, 6.076], [0.8, 7.925, 3.552], [8.251, 8.799, 6.645], [6.653, 8.208, 8.688], [5.568, 5.96, 6.829], [6.008, 1.81, 4.232], [0.559, 10.817, 5.129], [7.87, 2.252, 10.317], [3.198, 8.286, 10.755], [4.178, 8.706, 8.059], [2.026, 5.073, 0.201], [3.735, 0.471, 5.526], [3.961, 3.316, 4.509], [10.314, 6.4, 10.815], [5.433, 5.124, 3.942], [0.444, 10.447, 2.34], [2.349, 5.332, 3.228], [7.157, 3.594, 2.725], [1.758, 6.73, 8.229], [2.609, 10.035, 3.676], [3.559, 1.678, 9.282], [5.406, 6.892, 0.622], [5.863, 9.704, 3.685], [4.21, 1.872, 2.286], [0.027, 8.712, 6.231], [10.002, 1.741, 1.989], [4.75, 4.481, 1.438], [9.29, 5.422, 2.832], [5.07, 0.456, 7.727], [0.42, 8.754, 9.455], [9.598, 3.723, 8.561], [9.828, 1.911, 6.721], [1.434, 3.814, 8.753], [3.735, 7.809, 2.497], [7.292, 0.177, 8.97], [4.51, 6.265, 9.214], [3.299, 5.183, 6.014], [5.248, 3.708, 9.826], [1.477, 2.791, 3.608], [4.084, 10.289, 1.697], [9.609, 8.437, 1.732], [9.115, 10.719, 10.86], [5.898, 8.469, 5.982], [5.645, 9.51, 10.698], [0.492, 4.728, 5.595], [7.369, 9.52, 1.462], [5.59, 1.195, 10.792], [1.516, 7.317, 1.259], [7.609, 4.805, 0.428], [6.842, 7.388, 3.123], [1.857, 10.803, 7.925]], "Zn": [[1.311, 7.015, 10.138], [0.003, 7.645, 7.812]], "Zr": [[9.048, 1.579, 8.728], [3.199, 1.328, 7.213], [2.189, 9.242, 1.77], [10.496, 6.826, 1.97], [7.533, 5.498, 3.748], [3.561, 1.069, 0.321], [5.829, 1.991, 8.847], [7.51, 6.925, 7.364], [3.256, 6.067, 1.612], [4.473, 0.318, 3.746], [8.499, 2.863, 1.279], [0.227, 3.474, 7.156], [5.548, 8.638, 1.866], [9.619, 10.417, 6.071], [3.447, 6.836, 7.252], [6.34, 9.836, 7.451], [9.227, 10.39, 2.037], [7.687, 2.026, 5.482], [9.086, 5.233, 9.784], [0.291, 1.239, 3.551]]}}, "run_times": ["melt and quench on the learned potential PET-MAD-S 1.6 (with VASP's single points, to correct its pressure), 6 runs (99 to 101 atoms): 3,876 to 4,420 s each on 4 vCPUs (Intel Xeon).", "r²SCAN+rVV10 relaxation in VASP, 6 runs (99 to 101 atoms): 805 to 2,054 s each on 16 vCPUs (AMD EPYC, Intel Xeon).", "r²SCAN response to a field in VASP, 4 runs (99 to 101 atoms): 2,154 to 3,118 s each on 16 vCPUs (AMD EPYC).", "r²SCAN+rVV10 force constants in VASP, 4 runs (99 to 101 atoms): 736 to 1,153 s each on 16 vCPUs (AMD EPYC, Intel Xeon).", "r²SCAN+rVV10 elastic constants in VASP, 5 runs (99 to 101 atoms): 1,591 to 2,805 s each on 16 vCPUs (AMD EPYC, Intel Xeon).", "HSE06 levels in VASP, 4 runs (99 to 101 atoms): 167 to 320 s each on 16 vCPUs (AMD EPYC).", "r²SCAN optical spectrum in VASP, 4 runs (99 to 101 atoms): 856 to 1,128 s each on 16 vCPUs (AMD EPYC).", "r²SCAN+rVV10 elastic constants in VASP, with no result: 2,356 s on 16 vCPUs (AMD EPYC)."]}